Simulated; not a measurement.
{"formula": "Bi5Nb3O15", "space_group": "Pnc2", "property": "band gap under pressure", "method": {"name": "r²SCAN+rVV10, from cells of slightly less and more volume with the shape and atoms relaxed, at 0 K", "program": "dft", "known_error": "In our tests of r²SCAN on nine mostly stiff crystals without moments, the gap's dE/d ln V was on average 1.0 eV from the measured one and its dE/dP 7 meV per GPa, though a soft crystal's error per GPa can be many times that."}, "notes": ["The slopes leave out spin–orbit coupling, which can change them.", "The remaining notes are on the crystal's structure and ground state.", "A crystal with this formula and space group has been made, but this one began from another, predicted structure, and needn't have the same arrangement of atoms.", "The gap in r²SCAN+rVV10 is typically 20 to 30% too narrow, by our tests."], "caution": "Some of these results are doubtful; see the notes after them.", "structure": {"cell": {"a": 21.429, "b": 5.459, "c": 5.53}, "sites": [["Bi", "2a", 0, 0, 0], ["Bi", "4c", 0.257, 0.0097, 0.0581], ["Bi", "4c", 0.3765, 0.5207, 1.0155], ["Nb", "2b", 0.5, 0, 0.0751], ["Nb", "4c", 0.1093, 0.0004, 0.5808], ["O", "2a", 0, 0, 0.6177], ["O", "4c", 0.0885, 0.2447, 0.8528], ["O", "4c", 0.0904, 0.7288, 0.3682], ["O", "4c", 0.1919, 0.0082, 0.5864], ["O", "4c", 0.3063, 0.7495, 0.3251], ["O", "4c", 0.3084, 0.2444, 0.3134], ["O", "4c", 0.4117, 0.5922, 0.6356], ["O", "4c", 0.4804, 0.2459, 0.3635]], "relaxed_in": "r²SCAN+rVV10", "starting_structure": "a calculated one from the Alexandria database"}, "values": {"gap_slope_with_pressure_meV_per_GPa": null, "gap_slope_with_log_volume_eV": null, "least_direct_gap_slope_with_log_volume_eV": null, "hydrostatic_bulk_modulus_GPa": null}, "ground_state": {"method": "r²SCAN+rVV10", "program": "dft", "energy_above_hull_meV_per_atom": 14, "band_gap_eV": 1.72, "band_gap_with_spin_orbit_eV": 1.81, "magnetic_order": "none"}, "notes_on_the_results": {"notes": ["Under pressure the structure rearranges, with atoms moving by up to 0.19 Å, so the numbers that follow may be far off, and don't count as results. With 2% less and more volume (steps of 0.02 in ln V), and the shape and atoms relaxed, the pressure changes by +1.42 and −1.54 GPa, which is a bulk modulus of 73.9 GPa. Each 1% of volume changes a by 0.50%, b by 0.19% and c by 0.31%. The r²SCAN+rVV10 gap changes by −163 meV when squeezed and by +116 meV when stretched. Those make no single slope. The squeezed side alone gives a dE/d ln V of 8.14 eV and the stretched side 5.80, and neither counts as a result. The least direct gap changes by −152 meV when squeezed and by +116 meV when stretched. Those make no single slope. The squeezed side alone gives a dE/d ln V of 7.59 eV and the stretched side 5.80, and neither counts as a result.", "A small strain leads to a lower energy, so the structure may be unstable, and these results are for it with its symmetry kept."]}, "run_times": {"this_property": ["r²SCAN+rVV10 relaxation in a fixed cell, 8 runs (46 atoms, 64 k-points): from 60 s (4 steps) to 5.3 min (8 steps) on 16 vCPUs, summing to 22 min.", "r²SCAN+rVV10 single point with band energies, 3 runs (46 atoms, bands at 25 k-points): from 24 s (16 k-points) to 29 s (18 k-points) on 16 vCPUs, summing to 78 s.", "Together these used 6.2 vCPU-hours."]}}